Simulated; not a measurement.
{"formula": "K2ErSbTe4", "space_group": "P2/m", "property": "effective masses", "method": {"name": "r²SCAN+rVV10 without spin–orbit coupling or phonons, as the bare bands' conductivity masses, averaged over each edge's carriers at 300 K", "program": "Our DFT code and BoltzTraP2 26.3.1", "known_error": "We have no test with 4f electrons in the core, and in our tests against HSE06 with spin–orbit coupling, r²SCAN's mean masses were 8% off for the electrons of 12 semiconductors and 13% off for the holes of nine, which were mostly too light."}, "notes": ["A carrier's mass is the harmonic mean over directions.", "The distance to the next band is the least at one k-point, among the states within 0.1 eV of the edge.", "Spin–orbit coupling on its heavy atoms can change the masses markedly.", "Real 4f levels, which are left out, can lie within the gap, and then take the place of a band edge.", "Coordinates of k are in the reciprocal axes of the conventional cell.", "The remaining notes are on the crystal's structure and ground state.", "Er is calculated as trivalent, with its 4f electrons held in the core, so their moment and levels are left out. Its PAW file is pslibrary's, regenerated with an added f projector that was set by agreement with VASP.", "The gap in r²SCAN+rVV10 is typically 20 to 30% too narrow, by our tests.", "With spin–orbit coupling a gap in r²SCAN+rVV10 is usually too narrow, so it needn't be nearer the real one than the gap without.", "The ground state's values with spin–orbit coupling are our DFT code's without it, plus the changes that VASP finds in r²SCAN, since our DFT code can't add it with our PAW files that hold 4f electrons in the core."], "caution": "The crystal's structure or ground state is in some doubt; see the notes after the results.", "structure": {"cell": {"a": 7.744, "b": 4.432, "c": 8.483, "beta": 107.4}, "sites": [["K", "1a", 0, 0, 0], ["K", "1e", 0.5, 0.5, 0], ["Er", "1f", 0, 0.5, 0.5], ["Sb", "1g", 0.5, 0, 0.5], ["Te", "2m", 0.2348, 0, 0.7081], ["Te", "2n", 0.2615, 0.5, 0.2913]], "relaxed_in": "r²SCAN+rVV10", "starting_structure": "a calculated one from the Alexandria database"}, "values": {"electron_mass_mₑ": 0.26, "electron_masses_by_direction_mₑ": {"along b": 0.15, "at 3° from a": 0.29, "at 3° from the normal to the ab plane": 0.64}, "electron_density_of_states_mass_mₑ": 0.32, "effective_density_of_conduction_states_at_300_K_per_cm3": 4.5e+18, "conduction_bottom_at": "zone-boundary point k = (0.5, 0, 0)", "distance_to_the_next_conduction_band_eV": 0.65, "hole_mass_mₑ": 0.92, "hole_masses_by_direction_mₑ": {"along a": 0.46, "along b": 1.0, "normal to the ab plane": 10}, "hole_density_of_states_mass_mₑ": 2.9, "effective_density_of_valence_states_at_300_K_per_cm3": 1.2e+20, "valence_top_at": "zone-boundary point k = (0, 0.5, 0)", "distance_to_the_next_valence_band_eV": 0.25}, "ground_state": {"method": "r²SCAN+rVV10", "program": "our DFT code", "energy_above_hull_meV_per_atom": 2, "magnetic_order_without_4f_moments": "none"}, "notes_on_the_results": {"notes": ["The remaining notes are on the crystal's structure and ground state.", "The ground state's band edges weren't searched for again with spin–orbit coupling, so its gap with that may be too wide."]}, "run_times": {"this_property": ["Our DFT code, r²SCAN+rVV10 single point with band energies, 6 runs (8 atoms, 32 k-points): from 3 s (bands at 63 k-points) to 14 s (bands at 67 k-points) on 16 vCPUs, summing to 57 s.", "BoltzTraP2, band interpolation and Boltzmann transport (8 atoms, 3 bands, 634 irreducible k-points): 40 s on 4 vCPUs (AMD EPYC).", "Together these used 18 vCPU-minutes."]}}